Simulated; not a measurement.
{"formula": "NaSc(SeO3)2", "space_group": "Pnma", "property": "relaxed structure and ground state", "method": {"name": "r²SCANh", "program": "dft", "in_general": "The crystal is relaxed with density functional theory in a plane-wave PAW code, using r²SCANh, a hybrid of r²SCAN with a tenth of exact exchange, with spin. DFT starts from a learned potential's guess (PET-MAD or PET-OMat) where that lies near the starting structure, and from the starting structure too where the guess goes far. A few collinear magnetic orders are tried wherever a moment survives, and the relaxation keeps the starting symmetry unless such an order lowers it. All this is at 0 K, for perfectly ordered crystals, without zero-point energy, spin–orbit coupling, a Hubbard U or long-range dispersion forces. Here r²SCAN relaxes each crystal first and searches its magnetic orders. r²SCANh then relaxes it again on a coarser k-mesh, and its energy is corrected to the usual mesh by the change that r²SCAN shows between the two. That leaves an error of about 2 meV per atom in an insulator, and up to 20 in a metal. Where both functionals give a crystal no moments and a gap of over 0.15 eV, and r²SCAN shows that the coarser mesh displaces its structure, that is corrected in the same way."}, "values": {"volume_Å3_per_atom": 14.23, "density_g_per_cm3": 3.76, "formation_energy_eV_per_atom": -1.867, "band_gap_eV": 5.18, "least_direct_gap_eV": 5.25, "magnetic_order": "none"}, "structure": {"cell": {"a": 12.777, "b": 5.479, "c": 8.133}, "sites": [["Na", "4c", 0.1064, 0.25, 0.0129], ["Sc", "4c", 0.4006, 0.25, 0.2003], ["Se", "4c", 0.2082, 0.25, 0.4944], ["Se", "4c", 0.4296, 0.25, 0.7825], ["O", "4c", 0.3356, 0.25, 0.4377], ["O", "4c", 0.4759, 0.25, 0.976], ["O", "8d", 0.0036, 0.5136, 0.1979], ["O", "8d", 0.21, 0.0086, 0.6238]], "relaxed_in": "r²SCANh", "starting_structure": "a measured one from the Crystallography Open Database", "before_relaxation": {"space_group": "Pnma", "cell": {"a": 12.807, "b": 5.465, "c": 8.141}, "sites": [["Na", "4c", 0.1139, 0.25, 0.0119], ["Sc", "4c", 0.4001, 0.25, 0.1999], ["Se", "4c", 0.2076, 0.25, 0.4948], ["Se", "4c", 0.4312, 0.25, 0.7818], ["O", "4c", 0.3338, 0.25, 0.4359], ["O", "4c", 0.4751, 0.25, 0.9762], ["O", "8d", 0.0029, 0.5123, 0.1993], ["O", "8d", 0.2102, 0.0089, 0.6233]]}}, "measured": ["Measured at 298 K: a = 12.807 Å, b = 5.465 Å and c = 8.141 Å (Song and Ok, Inorganic Chemistry, 2015; COD 4342919). The relaxed volume is 0.1% smaller. In the measured cell, the relaxed fractional coordinates put every atom within 0.10 Å of its measured place."], "notes_on_the_results": {"notes": ["Relaxed NaSc(SeO₃)₂: space group Pnma, 40 atoms in the primitive cell, 14.23 Å³ per atom, 3.76 g/cm³", "Neighbours: Na has 8 O (4 at 2.47 to 2.57 and 4 at 2.88 to 2.90 Å). Sc has 6 O (1 at 2.06, 3 at 2.10 and 2 at 2.12 Å) [ScO₆ octahedron, angles 83 to 94°]. Se1 and Se2 have 3 O at 1.68 to 1.70 Å [SeO₃ trigonal pyramid]. O1 has 1 Se at 1.69 Å, 1 Sc at 2.10 Å (Se–O–Sc 129°) and 2 Na at 2.90 Å. O2 has 1 Se at 1.68 Å and 1 Sc at 2.06 Å (Se–O–Sc 132°). O3 has 1 Se at 1.70 Å, 1 Sc at 2.12 Å (Se–O–Sc 132°) and 2 Na at 2.47 and 2.57 Å. O4 has 1 Se at 1.69 Å, 1 Sc at 2.10 Å (Se–O–Sc 135°) and 1 Na at 2.88 Å. The shortest Na–Sc distance is 3.52 Å and Na–Na 3.87 Å.", "Formation energy: −1.867 eV per atom, from bcc Na (space group Im-3m), hcp Sc (space group P6_3/mmc, ferromagnetic in the lowest state that our search found in r²SCANh, unlike the real metal; the moments lower it by about 75 meV per atom), trigonal Se (space group P3_121) and O₂ molecules.", "Magnetism: no moments.", "r²SCAN had relaxed the crystal to 14.33 Å³ per atom.", "Band gap (r²SCANh): 5.18 eV, indirect, from Γ to the zone-boundary point k = (0, 0, 0.5). The least direct gap is 5.25 eV, at Γ. On this structure r²SCAN's gap is 4.34 eV, and its least direct gap is 4.39 eV. Here k is in the reciprocal axes of the conventional cell."]}, "run_times": {"this_calculation": ["The learned potential PET-MAD, first guess at the structure, which DFT may not use (40 atoms): 17 s on 4 vCPUs (AMD EPYC).", "r²SCAN single point, 3 runs (40 atoms): from 11 s (105 k-points) to 19 s (24 k-points, spin-polarised) on 16 vCPUs (AMD EPYC), summing to 42 s.", "r²SCAN single point (40 atoms, 6 k-points): 13 s on 4 vCPUs (AMD EPYC).", "r²SCAN relaxation (40 atoms, 24 k-points, 5 steps): 22 s on 16 vCPUs (AMD EPYC).", "r²SCANh relaxation (40 atoms, 6 k-points, 6 steps): 63 s on 16 vCPUs (AMD EPYC).", "r²SCAN single point with band energies, 3 runs (40 atoms, 24 k-points): from 9 s (bands at 6 k-points) to 20 s (bands at 59 k-points) on 16 vCPUs (AMD EPYC), summing to 41 s.", "r²SCANh single point with band energies (40 atoms, 18 k-points, bands at 2 k-points): 29 s on 32 vCPUs (AMD EPYC).", "Together these used 62 vCPU-minutes."]}}